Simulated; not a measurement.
{"formula": "LaYSb2O8", "space_group": "I-4", "property": "elastic stiffness", "method": {"name": "r²SCAN, from the stresses under strains of about 1% with the atoms relaxed, at 0 K", "program": "dft", "known_error": "In our tests of r²SCAN on semiconductors and insulators without moments, the bulk modulus was typically 6% from the measured one (167 crystals), and the shear modulus 4%, mostly too high (57)."}, "notes": ["The constants are the independent ones, in Voigt's notation, with x along a and y in the plane of a and b.", "The first three moduli are a polycrystal's, as Hill's means of Reuss's and Voigt's bounds, and they give the sound speeds and the Debye temperature. The hydrostatic bulk modulus is a single crystal's, in the limit of zero pressure. The minimum conductivity is Cahill's estimate of what vibrations alone would carry in the same solid fully disordered, at high temperature, and isn't the crystal's.", "An elastically stable crystal can still have unstable vibrations.", "The values leave out spin–orbit coupling.", "The remaining notes are on the crystal's structure and ground state.", "The gap in r²SCAN is typically 20 to 30% too narrow, by our tests."], "caution": "Some of these results are doubtful; see the notes after them.", "structure": {"cell": {"a": 5.32, "c": 11.421}, "sites": [["La", "2a", 0, 0, 0], ["Y", "2c", 0, 0.5, 0.25], ["Sb", "2b", 0, 0, 0.5], ["Sb", "2d", 0, 0.5, 0.75], ["O", "8g", 0.1637, 0.2512, 0.4104], ["O", "8g", 0.1811, 0.7484, 0.8335]], "relaxed_in": "r²SCAN", "starting_structure": "a calculated one from the Alexandria database"}, "values": {"bulk_modulus_GPa": 131, "shear_modulus_GPa": 40.5, "young_modulus_GPa": 110, "poisson_ratio": 0.36, "elastically_stable": true, "elastic_constants_GPa": {"C11": 229, "C12": 121, "C13": 77.6, "C33": 187, "C44": 37.0, "C66": 44.8, "C16": 35.2}, "density_g_per_cm3": 6.16, "hydrostatic_bulk_modulus_GPa": 129, "bulk_modulus_bounds_GPa": [129, 133], "shear_modulus_bounds_GPa": [32.7, 48.4], "universal_anisotropy_index": 2.4, "bulk_over_shear_modulus": 3.24, "young_moduli_along_x_y_z_GPa": [89.0, 89.0, 153], "linear_compressibilities_along_x_y_z_per_TPa": [2.04, 2.04, 3.65], "longitudinal_sound_speed_km_per_s": 5.49, "transverse_sound_speed_km_per_s": 2.57, "mean_sound_speed_km_per_s": 2.89, "debye_temperature_K": 361, "minimum_lattice_thermal_conductivity_W_per_m_K": 1.0}, "ground_state": {"method": "r²SCAN", "program": "dft", "energy_above_hull_meV_per_atom": 69, "magnetic_order": "none"}, "notes_on_the_results": {"notes": ["The crystal is so anisotropic that its polycrystal's shear modulus, and what follows from that, is only a rough guide."]}, "run_times": {"this_property": ["r²SCAN relaxation in a fixed cell for the elastic constants, 5 runs (12 atoms, 128 k-points): from 5 s (1 step) to 29 s (6 steps) on 16 vCPUs (AMD EPYC), summing to 91 s."]}}